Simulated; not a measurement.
{"step": "Mo(NH2)F5* → Mo(HF)(NH)F4*", "face": "β-Mo₂N(001)", "about": "Part of a network of reactions for the thermal atomic layer deposition of Mo2N on itself. The slab was cut from the crystal at rev-vdW-DF2's lattice (a = 4.244, c = 7.987 Å), and is 10.3 Å thick, with its lowest 67% of atoms held and Mo and N outermost. In rev-vdW-DF2 it had the lowest surface energy of 12 endings with the film's own formula, of 8 low-index faces that aren't polar, each in its smallest cell. In rev-vdW-DF2's tests of this slab with Cl, CO and an adatom, a finer k-mesh than the energies' moved an energy of adsorption by up to 0.03 eV (1.3%), a wider cell (where the site was the same) by 0.01 eV (0.4%), and more held layers by 0.01 eV (0.6%), where the percentages are of those energies' mean size. In rev-vdW-DF2 3.5% of the bulk crystal's phonon modes are imaginary, down to 125i cm⁻¹, so it may distort, though this slab didn't. By that functional's static energies this ending would take up more N wherever the film is stable, so a lone fragment here binds to a face that would probably be partly covered. Vibrations are taken on a rigid slab, so by the reduced mass the stretch of a bond to one of its N, other than H's, can be a quarter or more too low. The film is taken to be this form of the crystal, though it may grow in another, or be amorphous.", "method": "Plane-wave PAW DFT in our DFT code. rev-vdW-DF2 made the structures and vibrations, from starts that learned potentials proposed, and r²SCAN+rVV10, optB88-vdW and RPBE are single points on those structures. optB88-vdW is close kin to rev-vdW-DF2, so their agreement shows little, and RPBE has no dispersion, so it binds large fragments too weakly. A star marks what is adsorbed. Each fragment is alone in its cell on a clean face, where a film that grows is crowded and rough. Energies are electronic, with no zero-point energy unless they say so. The slab is Mo72N36, with its lowest 72 atoms held, in a cell of 1.08 nm² by 27.5 Å, with a dipole correction. Its k-mesh is 2×2 shifted for structures and 3×3 shifted for energies, which are extrapolated from a Gaussian smearing of 0.2 eV. Each energy had a search for lower electronic states. rev-vdW-DF2's also tested for a magnet, and the other methods have spin only where it found one. Wavenumbers are with the slab held still, so by the reduced mass the stretch of a bond to one of its atoms is too low, by up to about half where that atom is much the lighter. Reactants and products are each at their lowest found, and apart, from runs that aren't among those timed here. Atoms count as bonded within 1.22 times the sum of their covalent radii plus 0.1 Å, and hollows of different stacking aren't told apart.", "search": "The learned potential PET-MAD began 18 scans and 40 guesses with the bonds half made, and refined the lowest, which it also tried at 24 other places. Another learned potential climbed from 32 copies of the lowest tops. DFT tried 2 of the lowest paths, and a lower one may exist. Moves between sites and conformers are taken to be faster than the step. One calculator jumped between all these structures, which is the likely cause of any warning on its trajectory's energy.", "known_errors": ["Against 15 barriers of small molecules on Ru, Rh, Ir and NiAl, derived from measurements (three are those of functionals that match molecular beams, one of them RPBE), the mean absolute error was 0.41 eV (46% of the mean size) in rev-vdW-DF2, 0.50 (55%) in r²SCAN+rVV10, 0.35 (39%) in optB88-vdW and 0.16 (18%) in RPBE. On average rev-vdW-DF2 put the 7 from the gas 0.56 eV (77%) too low, the 5 splittings on the surface 0.29 eV (31%) too low and the 3 recombinations 0.28 eV (22%) too high. In rev-vdW-DF2, 29 differences between them of over 0.2 eV (0.87 on average) were 58% off, and 86% had the right sign. So rev-vdW-DF2 missed our pass mark (0.2 eV and 25%, with differences under 50% off and 85% right in sign). RPBE met it. Trends between faces are barely tested. No measured case had a halogen, a precursor or a large ligand, or was on Mo or a silicide.", "In all 26 whole reactions that were checked against tabulated enthalpies (of metal halides, carbonyls and RuO₄), all four methods put the way from the gaseous precursor to the film too far uphill, by a mean 1.6 to 1.9 eV a molecule (47% to 57% of the mean size). Their spread doesn't show this error, and how it's shared among the steps is unknown.", "A random 162 steps were searched again on PET-MAD alone, about three times as hard and from another seed. In rev-vdW-DF2 its top was over 0.1 eV lower (about 14% of a typical barrier) in 24, and that much higher in 11. Only 10 of the lower ones were converged saddles that lead to the products, and those were at most 0.5 eV lower.", "As a test of the program alone, VASP made r²SCAN+rVV10 single points on the same structures for 1099 steps of smaller fragments without spin. Its barriers differed from our DFT code's by a mean 0.004 eV (0.6% of their mean size), and by at most 0.03."], "outcome": "On the lowest proposed path DFT couldn't converge this step's saddle, so the barrier is only an estimate, which may be too high or too low. The top is no stationary point: DFT relaxed it with its reacting coordinates held where PET-MAD's path was highest, and with springs on any other bond within the adsorbate that was about to part. ", "reaction_energy_eV": {"rev-vdW-DF2": 1.09, "r²SCAN+rVV10": 1.53, "optB88-vdW": 1.2, "RPBE": 1.15, "range": "0.44 eV, 35% of their mean size (0.44 eV without RPBE)", "signs": "agree"}, "in_rev-vdW-DF2": {"apart": {"Mo(NH2)F5*": "Mo to 2 Mo; F to 1 Mo (×3); N to 1 Mo", "Mo(HF)(NH)F4*": "Mo to 4 Mo and 1 N; F to 1 Mo (×2); N to 2 Mo"}, "at_the_top": {"bonds_to_the_slab_Å": {"Mo1–Mo(s)": [2.73, 2.88, 3.02, 3.05], "F3–Mo(s)": [2.08], "F4–Mo(s)": [2.09], "F5–Mo(s)": [2.09], "N7–Mo(s)": [2.06]}, "own_bonds_Å": {"Mo1–F2": 2.4, "Mo1–F3": 2.07, "Mo1–F4": 2.08, "Mo1–F5": 2.04, "Mo1–F6": 1.91, "Mo1–N7": 2.02, "F2–H8": 1.12, "N7–H8": 1.28, "N7–H9": 1.02}, "bader_charge_e": -1.55, "bader_charges_e": {"Mo1": 1.91, "F2": -0.69, "F3": -0.65, "F4": -0.67, "F5": -0.64, "F6": -0.58, "N7": -1.2, "H8": 0.61, "H9": 0.38}, "work_function_eV": {"clean": 4.15, "with_it": 5.52}, "d_band_centre_of_the_bonded_atoms_when_clean_eV": -0.3, "largest_move_of_a_slab_atom_Å": 0.16, "wavenumbers_cm-1": "587i 76 80 104 139 161 179 205 215 258 280 327 366 371 390 422 427 445 470 589 648 710 783 844 1144 1578 3385"}}, "notes": ["Past the top further bonds part, to give Mo(NH)F4* + HF*, so the path doesn't end at the equation's products, and any backward rate follows only from detailed balance. ", "In rev-vdW-DF2, r²SCAN+rVV10, optB88-vdW, RPBE the top lies below the reactants or the products, so the barrier is only the rise to the higher of those."], "doubts": ["Some of these results are doubtful; see the notes after them."], "notes_on_the_results": {"doubts": ["Mo(NH2)F5* has a moment in r²SCAN+rVV10 that differs from rev-vdW-DF2's by over 2 μB, so that energy may include the slab's own magnetism."]}, "run_times": ["a search for a fragment's poses with the learned potential PET-MAD (117 atoms): 1,730 s on 16 vCPUs (Intel Xeon).", "a search for a step's saddles with the learned potential PET-MAD (117 atoms): 2,291 s on 16 vCPUs (AMD EPYC).", "rev-vdW-DF2 search for a saddle and its ends in our DFT code, with the learned potential PET-MAD choosing the steps (117 atoms): 5,361 s on 16 vCPUs (AMD EPYC).", "rev-vdW-DF2 relaxation of a slab in our DFT code (108 atoms): 56 s on 16 vCPUs (AMD EPYC).", "rev-vdW-DF2 single point on a slab in our DFT code, with a search for lower electronic states, 3 runs (108 to 117 atoms): 31 to 1,487 s each on 16 vCPUs (AMD EPYC, Intel Xeon).", "r²SCAN+rVV10 single point on a slab in our DFT code, with a search for lower electronic states, 2 runs (108 to 117 atoms): 227 to 276 s each on 16 vCPUs (AMD EPYC).", "optB88-vdW single point on a slab in our DFT code, with a search for lower electronic states, 2 runs (108 to 117 atoms): 95 to 257 s each on 16 vCPUs (Intel Xeon).", "RPBE single point on a slab in our DFT code, with a search for lower electronic states, 2 runs (108 to 117 atoms): 67 to 122 s each on 16 vCPUs (AMD EPYC, Intel Xeon).", "searches for saddles and their ends with a learned potential, and not DFT (117 atoms): 30 s on one shared H100.", "rev-vdW-DF2 force constants of an adsorbate by finite differences in our DFT code, 2 runs (117 atoms): 1,697 to 2,901 s each on 16 vCPUs (Intel Xeon)."]}